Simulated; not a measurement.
{"series": "Hf0.5Zr0.5O2 with n Mg on cation sites and n anion vacancies, in a cell of 32 formula units, as a (111) film at 0% strain", "what_changes": "the number n", "about": "These values are gathered from the members' own records, and the series may have further members that aren't given here. A pair of members is compared in the methods that have both. The methods disagree on it if two put it in opposite orders, each by more than any stated margin, and it's otherwise too close to tell if one is within that margin. Signs are counted likewise. A percentage is null where the mean size is within the margin. Agreement between methods doesn't show that they're right.", "quantities": [{"quantity": "the monoclinic (P2₁/c) phase's energy over that of the polar phase in the film's named orientation, in meV per formula unit", "methods_and_checks": ["DFT, from structures that the learned potential PET-MAD proposed. Each semilocal functional has its own relaxations, and any other method is a single point on those of r²SCAN+rVV10. A film is a bulk cell, strained from its own composition's stress-free polar phase. This phase takes its lowest orientation on that plane in r²SCAN+rVV10, while the polar one that it's set against isn't turned. The other methods mostly keep that orientation, which needn't be their lowest. The nearest checks against measurements follow, for r²SCAN+rVV10. The tetragonal phase's energy over the monoclinic's at 0 K, against the heats of that change in hot HfO2 and ZrO2: 28% too high on 2 values (mark 30%); the change is 98% off. This missed our marks. Whether the dopants with which one lab found a high remanent polarisation (Y, La, Sr, Ba, Nd, Sm and Er) favour polar over monoclinic HfO2, at 6.25%, more than those with a low one (Al, Ga, In, Mg, Co and Ni): 42 of 42 pairs go the right way. This met our marks. The order within either group wasn't tested. Which way HfO2's phases move with more Y, Sr, Ba, Mg or Ce, against experiment: 5 of 6 go the right way. This met our marks. The wrong one is Mg's."], "members": [{"member": "n = 0 (Hf16Zr16O64)", "note": "Its own record lists a doubt. The cell that is listed as the monoclinic phase is strongly distorted, and lies 31% of the way to the tetragonal phase.", "r²SCAN": 26.6, "PBEsol": 36.9, "LDA": 59.2, "HSE06": 13.2}, {"member": "n = 1 (Zr16Hf15MgO63)", "note": "Its own record lists a doubt. The cell that is listed as the monoclinic phase is strongly distorted, and lies 35% of the way to the tetragonal phase.", "r²SCAN": 28.6, "PBEsol": 37.3, "LDA": 57.9, "HSE06": 15.8}, {"member": "n = 2 (Hf15Zr15Mg2O62)", "note": "Its own record lists a doubt. The cell that is listed as the monoclinic phase is strongly distorted, and lies 43% of the way to the tetragonal phase. In LDA, the monoclinic phase relaxed to a structure nearer to the tetragonal phase.", "r²SCAN": 22.4, "PBEsol": 28.9, "HSE06": 15.0}]}, {"quantity": "the tetragonal (P4₂/nmc) phase's energy over that of the polar phase in the film's named orientation, in meV per formula unit", "methods_and_checks": ["DFT, from structures that the learned potential PET-MAD proposed. Each semilocal functional has its own relaxations, and any other method is a single point on those of r²SCAN+rVV10. A film is a bulk cell, strained from its own composition's stress-free polar phase. This phase takes its lowest orientation on that plane in r²SCAN+rVV10, while the polar one that it's set against isn't turned. The other methods mostly keep that orientation, which needn't be their lowest. The nearest checks against measurements follow, for r²SCAN+rVV10. The tetragonal phase's energy over the monoclinic's at 0 K, against the heats of that change in hot HfO2 and ZrO2: 28% too high on 2 values (mark 30%); the change is 98% off. This missed our marks. Whether the dopants with which one lab found a high remanent polarisation (Y, La, Sr, Ba, Nd, Sm and Er) favour polar over monoclinic HfO2, at 6.25%, more than those with a low one (Al, Ga, In, Mg, Co and Ni): 42 of 42 pairs go the right way. This met our marks. The order within either group wasn't tested. Which way HfO2's phases move with more Y, Sr, Ba, Mg or Ce, against experiment: 5 of 6 go the right way. This met our marks. The wrong one is Mg's."], "members": [{"member": "n = 0 (Hf16Zr16O64)", "r²SCAN+rVV10": 54.5, "r²SCAN": 56.8, "PBEsol": 51.3, "LDA": 40.9, "HSE06": 54.7}, {"member": "n = 1 (Zr16Hf15MgO63)", "r²SCAN+rVV10": 38.2, "r²SCAN": 41.2, "PBEsol": 35.9, "LDA": 24.3, "HSE06": 39.8}, {"member": "n = 2 (Hf15Zr15Mg2O62)", "note": "Its own record lists a doubt. The cell that is listed as tetragonal is so only on average. It has distorted with the cell's own period, and only 62% of the Hf and Zr that could have eight bonds keep them. An undistorted tetragonal phase would lie higher.", "r²SCAN": 8.4, "PBEsol": 2.1, "LDA": -10.2, "HSE06": 5.8}]}, {"quantity": "the best-oriented polar phase's energy over that of the polar phase in the film's named orientation, in meV per formula unit", "methods_and_checks": ["DFT, from structures that the learned potential PET-MAD proposed. Each semilocal functional has its own relaxations, and any other method is a single point on those of r²SCAN+rVV10. A film is a bulk cell, strained from its own composition's stress-free polar phase. This phase takes its lowest orientation on that plane in r²SCAN+rVV10, while the polar one that it's set against isn't turned. The other methods mostly keep that orientation, which needn't be their lowest. The nearest checks against measurements follow, for r²SCAN+rVV10. The tetragonal phase's energy over the monoclinic's at 0 K, against the heats of that change in hot HfO2 and ZrO2: 28% too high on 2 values (mark 30%); the change is 98% off. This missed our marks. Whether the dopants with which one lab found a high remanent polarisation (Y, La, Sr, Ba, Nd, Sm and Er) favour polar over monoclinic HfO2, at 6.25%, more than those with a low one (Al, Ga, In, Mg, Co and Ni): 42 of 42 pairs go the right way. This met our marks. The order within either group wasn't tested. Which way HfO2's phases move with more Y, Sr, Ba, Mg or Ce, against experiment: 5 of 6 go the right way. This met our marks. The wrong one is Mg's."], "members": [{"member": "n = 0 (Hf16Zr16O64)", "r²SCAN+rVV10": 0.0, "r²SCAN": 0.0, "PBEsol": 0.0, "LDA": 0.0, "HSE06": 0.0}, {"member": "n = 1 (Zr16Hf15MgO63)", "r²SCAN+rVV10": 0.0, "r²SCAN": 0.0, "PBEsol": 0.0, "LDA": 0.0, "HSE06": 0.0}, {"member": "n = 2 (Hf15Zr15Mg2O62)", "r²SCAN+rVV10": 0.0, "r²SCAN": 0.0, "PBEsol": 0.0, "LDA": 0.0, "HSE06": 0.0}], "agreement": {"margin": 2.0, "all methods": {"on_each_member's_sign": {"agree": 0, "disagree": 0, "too_close_to_tell": 3}, "on_each_pair's_order": {"agree": 0, "disagree": 0, "too_close_to_tell": 3}}, "r²SCAN against r²SCAN+rVV10": {"on_each_member's_sign": {"agree": 0, "disagree": 0, "too_close_to_tell": 3}, "on_each_pair's_order": {"agree": 0, "disagree": 0, "too_close_to_tell": 3}, "mean_difference": 0.0, "mean_absolute_difference_as_percent_of_the_mean_size": null, "mean_absolute_difference_in_changes_between_members_as_percent_of_their_mean_size": null}, "PBEsol against r²SCAN+rVV10": {"on_each_member's_sign": {"agree": 0, "disagree": 0, "too_close_to_tell": 3}, "on_each_pair's_order": {"agree": 0, "disagree": 0, "too_close_to_tell": 3}, "mean_difference": 0.0, "mean_absolute_difference_as_percent_of_the_mean_size": null, "mean_absolute_difference_in_changes_between_members_as_percent_of_their_mean_size": null}, "LDA against r²SCAN+rVV10": {"on_each_member's_sign": {"agree": 0, "disagree": 0, "too_close_to_tell": 3}, "on_each_pair's_order": {"agree": 0, "disagree": 0, "too_close_to_tell": 3}, "mean_difference": 0.0, "mean_absolute_difference_as_percent_of_the_mean_size": null, "mean_absolute_difference_in_changes_between_members_as_percent_of_their_mean_size": null}, "HSE06 against r²SCAN+rVV10": {"on_each_member's_sign": {"agree": 0, "disagree": 0, "too_close_to_tell": 3}, "on_each_pair's_order": {"agree": 0, "disagree": 0, "too_close_to_tell": 3}, "mean_difference": 0.0, "mean_absolute_difference_as_percent_of_the_mean_size": null, "mean_absolute_difference_in_changes_between_members_as_percent_of_their_mean_size": null}}}, {"quantity": "the polar phase's gap, in eV", "methods_and_checks": ["DFT, from structures that the learned potential PET-MAD proposed. Each semilocal functional has its own relaxations, and any other method is a single point on those of r²SCAN+rVV10. A film is a bulk cell, strained from its own composition's stress-free polar phase. The gap counts a defect's level. The nearest checks against measurements follow. The HSE06 gap, against a film of Hf0.5Zr0.5O2: 6% too high on 1 value (mark 10%). This met our marks."], "members": [{"member": "n = 0 (Hf16Zr16O64)", "r²SCAN+rVV10": 4.58, "r²SCAN": 4.58, "PBEsol": 4.03, "LDA": 4.06, "HSE06": 5.72}, {"member": "n = 1 (Zr16Hf15MgO63)", "r²SCAN+rVV10": 4.1, "r²SCAN": 4.17, "PBEsol": 3.67, "LDA": 3.65, "HSE06": 5.25}, {"member": "n = 2 (Hf15Zr15Mg2O62)", "r²SCAN+rVV10": 4.25, "r²SCAN": 4.29, "PBEsol": 3.78, "LDA": 3.79, "HSE06": 5.38}], "agreement": {"margin": 0.03, "all methods": {"on_each_member's_sign": {"agree": 3, "disagree": 0}, "on_each_pair's_order": {"agree": 3, "disagree": 0}}, "r²SCAN against r²SCAN+rVV10": {"on_each_member's_sign": {"agree": 3, "disagree": 0}, "on_each_pair's_order": {"agree": 3, "disagree": 0}, "mean_difference": 0.0367, "mean_absolute_difference_as_percent_of_the_mean_size": 0.9, "mean_absolute_difference_in_changes_between_members_as_percent_of_their_mean_size": 14.6}, "PBEsol against r²SCAN+rVV10": {"on_each_member's_sign": {"agree": 3, "disagree": 0}, "on_each_pair's_order": {"agree": 3, "disagree": 0}, "mean_difference": -0.483, "mean_absolute_difference_as_percent_of_the_mean_size": 11.2, "mean_absolute_difference_in_changes_between_members_as_percent_of_their_mean_size": 25.0}, "LDA against r²SCAN+rVV10": {"on_each_member's_sign": {"agree": 3, "disagree": 0}, "on_each_pair's_order": {"agree": 3, "disagree": 0}, "mean_difference": -0.477, "mean_absolute_difference_as_percent_of_the_mean_size": 11.1, "mean_absolute_difference_in_changes_between_members_as_percent_of_their_mean_size": 14.6}, "HSE06 against r²SCAN+rVV10": {"on_each_member's_sign": {"agree": 3, "disagree": 0}, "on_each_pair's_order": {"agree": 3, "disagree": 0}, "mean_difference": 1.14, "mean_absolute_difference_as_percent_of_the_mean_size": 26.5}}}, {"quantity": "the barrier to uniform reversal by the tetragonal structure, in meV per formula unit", "methods_and_checks": ["DFT, from structures that the learned potential PET-MAD proposed. Each semilocal functional has its own relaxations, and any other method is a single point on those of r²SCAN+rVV10. A film is a bulk cell, strained from its own composition's stress-free polar phase. A barrier is its top over the starting state, so it leaves out the larger climb from any lower structure on the way. Barriers have no measured values. The nearest checks against measurements follow, for r²SCAN+rVV10. The steepest slope of a uniform reversal's energy against its polarisation, on the route where it's least, against the coercive fields along c of (111) HfO2 films with Ce, Y or Zr: 7.7 times as large on 5 values (mark 50%). This missed our marks. Films switch by nuclei and moving walls."], "members": [{"member": "n = 0 (Hf16Zr16O64)", "r²SCAN+rVV10": 62.6, "r²SCAN": 61.4, "PBEsol": 59.5, "LDA": 57.6, "HSE06": 60.0}, {"member": "n = 1 (Zr16Hf15MgO63)", "r²SCAN+rVV10": 49.0, "r²SCAN": 49.1, "PBEsol": 46.4, "LDA": 42.9, "HSE06": 46.9}, {"member": "n = 2 (Hf15Zr15Mg2O62)", "r²SCAN+rVV10": 32.7, "r²SCAN": 34.2, "PBEsol": 31.7, "LDA": 26.9, "HSE06": 33.3}], "agreement": {"margin": 2.0, "all methods": {"on_each_member's_sign": {"agree": 3, "disagree": 0}, "on_each_pair's_order": {"agree": 3, "disagree": 0}}, "r²SCAN against r²SCAN+rVV10": {"on_each_member's_sign": {"agree": 3, "disagree": 0}, "on_each_pair's_order": {"agree": 3, "disagree": 0}, "mean_difference": 0.133, "mean_absolute_difference_as_percent_of_the_mean_size": 1.9, "mean_absolute_difference_in_changes_between_members_as_percent_of_their_mean_size": 9.0}, "PBEsol against r²SCAN+rVV10": {"on_each_member's_sign": {"agree": 3, "disagree": 0}, "on_each_pair's_order": {"agree": 3, "disagree": 0}, "mean_difference": -2.23, "mean_absolute_difference_as_percent_of_the_mean_size": 4.6, "mean_absolute_difference_in_changes_between_members_as_percent_of_their_mean_size": 7.0}, "LDA against r²SCAN+rVV10": {"on_each_member's_sign": {"agree": 3, "disagree": 0}, "on_each_pair's_order": {"agree": 3, "disagree": 0}, "mean_difference": -5.63, "mean_absolute_difference_as_percent_of_the_mean_size": 11.7, "mean_absolute_difference_in_changes_between_members_as_percent_of_their_mean_size": 3.7}, "HSE06 against r²SCAN+rVV10": {"on_each_member's_sign": {"agree": 3, "disagree": 0}, "on_each_pair's_order": {"agree": 3, "disagree": 0}, "mean_difference": -1.37, "mean_absolute_difference_as_percent_of_the_mean_size": 3.7, "mean_absolute_difference_in_changes_between_members_as_percent_of_their_mean_size": 10.7}}}, {"quantity": "the barrier to uniform reversal across the cation planes, in meV per formula unit", "methods_and_checks": ["DFT, from structures that the learned potential PET-MAD proposed. Each semilocal functional has its own relaxations, and any other method is a single point on those of r²SCAN+rVV10. A film is a bulk cell, strained from its own composition's stress-free polar phase. A barrier is its top over the starting state, so it leaves out the larger climb from any lower structure on the way. Barriers have no measured values. The nearest checks against measurements follow, for r²SCAN+rVV10. The steepest slope of a uniform reversal's energy against its polarisation, on the route where it's least, against the coercive fields along c of (111) HfO2 films with Ce, Y or Zr: 7.7 times as large on 5 values (mark 50%). This missed our marks. Films switch by nuclei and moving walls."], "members": [{"member": "n = 0 (Hf16Zr16O64)", "r²SCAN+rVV10": 151.6, "r²SCAN": 164.3, "PBEsol": 155.5, "LDA": 154.0, "HSE06": 182.9}, {"member": "n = 1 (Zr16Hf15MgO63)", "r²SCAN+rVV10": 146.0, "r²SCAN": 156.7, "PBEsol": 147.8, "LDA": 147.0, "HSE06": 172.2}, {"member": "n = 2 (Hf15Zr15Mg2O62)", "r²SCAN+rVV10": 162.2, "r²SCAN": 170.5, "PBEsol": 159.6, "LDA": 161.9, "HSE06": 183.2}], "agreement": {"margin": 2.0, "all methods": {"on_each_member's_sign": {"agree": 3, "disagree": 0}, "on_each_pair's_order": {"agree": 2, "disagree": 0, "too_close_to_tell": 1}}, "r²SCAN against r²SCAN+rVV10": {"on_each_member's_sign": {"agree": 3, "disagree": 0}, "on_each_pair's_order": {"agree": 3, "disagree": 0}, "mean_difference": 10.6, "mean_absolute_difference_as_percent_of_the_mean_size": 6.9, "mean_absolute_difference_in_changes_between_members_as_percent_of_their_mean_size": 27.2}, "PBEsol against r²SCAN+rVV10": {"on_each_member's_sign": {"agree": 3, "disagree": 0}, "on_each_pair's_order": {"agree": 3, "disagree": 0}, "mean_difference": 1.03, "mean_absolute_difference_as_percent_of_the_mean_size": 1.8, "mean_absolute_difference_in_changes_between_members_as_percent_of_their_mean_size": 40.1}, "LDA against r²SCAN+rVV10": {"on_each_member's_sign": {"agree": 3, "disagree": 0}, "on_each_pair's_order": {"agree": 3, "disagree": 0}, "mean_difference": 1.03, "mean_absolute_difference_as_percent_of_the_mean_size": 0.8, "mean_absolute_difference_in_changes_between_members_as_percent_of_their_mean_size": 16.7}, "HSE06 against r²SCAN+rVV10": {"on_each_member's_sign": {"agree": 3, "disagree": 0}, "on_each_pair's_order": {"agree": 2, "disagree": 0, "too_close_to_tell": 1}, "mean_difference": 26.2, "mean_absolute_difference_as_percent_of_the_mean_size": 17.1, "mean_absolute_difference_in_changes_between_members_as_percent_of_their_mean_size": 63.6}}}, {"quantity": "the barrier on the lowest free path found, in meV per formula unit", "methods_and_checks": ["DFT, from structures that the learned potential PET-MAD proposed. Each semilocal functional has its own relaxations, and any other method is a single point on those of r²SCAN+rVV10. A film is a bulk cell, strained from its own composition's stress-free polar phase. A barrier is its top over the starting state, so it leaves out the larger climb from any lower structure on the way. On a free path the rows of atoms needn't reverse in step, so its barrier depends on the cell's size. The main method is r²SCAN+rVV10. The other methods have only the saddle that is highest in the main one. Barriers have no measured values. The nearest checks against measurements follow, for r²SCAN+rVV10. The steepest slope of a uniform reversal's energy against its polarisation, on the route where it's least, against the coercive fields along c of (111) HfO2 films with Ce, Y or Zr: 7.7 times as large on 5 values (mark 50%). This missed our marks. Films switch by nuclei and moving walls."], "members": [{"member": "n = 0 (Hf16Zr16O64)", "r²SCAN+rVV10": 57.8, "r²SCAN": 62.1, "PBEsol": 57.2, "LDA": 57.0}, {"member": "n = 1 (Zr16Hf15MgO63)", "note": "Its rows are in step at its top.", "r²SCAN+rVV10": 45.3, "r²SCAN": 46.1, "PBEsol": 43.1, "LDA": 38.3, "HSE06": 44.3}, {"member": "n = 2 (Hf15Zr15Mg2O62)", "r²SCAN+rVV10": 26.4, "r²SCAN": 26.6, "PBEsol": 24.3, "LDA": 20.7, "HSE06": 24.1}]}, {"quantity": "the polarisation that reverses by the tetragonal structure, in μC/cm²", "methods_and_checks": ["DFT, from structures that the learned potential PET-MAD proposed. Each semilocal functional has its own relaxations, and any other method is a single point on those of r²SCAN+rVV10. A film is a bulk cell, strained from its own composition's stress-free polar phase. The nearest checks against measurements follow, for r²SCAN+rVV10. The polarisation by the tetragonal route, against spontaneous ones inferred from Y-doped HfO2 films: 12% off on 3 values (mark 20%). This met our marks. That polarisation, against √3 times the remanent one of (111) HfO2 films with Ce, Y or Zr: 2.1 times as large on 5 values (mark 20%); the changes are 46% off; 2 of 2 go the right way. This missed our marks. A remanent value counts only the part of a film that is polar and switches."], "members": [{"member": "n = 0 (Hf16Zr16O64)", "r²SCAN+rVV10": 53.8, "r²SCAN": 52.0, "PBEsol": 54.5, "LDA": 56.6}, {"member": "n = 1 (Zr16Hf15MgO63)", "r²SCAN+rVV10": 49.5, "r²SCAN": 47.8, "PBEsol": 50.1, "LDA": 51.9}, {"member": "n = 2 (Hf15Zr15Mg2O62)", "r²SCAN+rVV10": 45.5, "r²SCAN": 44.4, "PBEsol": 46.3, "LDA": 47.6}], "agreement": {"margin": 0.3, "all methods": {"on_each_member's_sign": {"agree": 3, "disagree": 0}, "on_each_pair's_order": {"agree": 3, "disagree": 0}}, "r²SCAN against r²SCAN+rVV10": {"on_each_member's_sign": {"agree": 3, "disagree": 0}, "on_each_pair's_order": {"agree": 3, "disagree": 0}, "mean_difference": -1.53, "mean_absolute_difference_as_percent_of_the_mean_size": 3.1, "mean_absolute_difference_in_changes_between_members_as_percent_of_their_mean_size": 8.4}, "PBEsol against r²SCAN+rVV10": {"on_each_member's_sign": {"agree": 3, "disagree": 0}, "on_each_pair's_order": {"agree": 3, "disagree": 0}, "mean_difference": 0.7, "mean_absolute_difference_as_percent_of_the_mean_size": 1.4, "mean_absolute_difference_in_changes_between_members_as_percent_of_their_mean_size": 2.4}, "LDA against r²SCAN+rVV10": {"on_each_member's_sign": {"agree": 3, "disagree": 0}, "on_each_pair's_order": {"agree": 3, "disagree": 0}, "mean_difference": 2.43, "mean_absolute_difference_as_percent_of_the_mean_size": 4.9, "mean_absolute_difference_in_changes_between_members_as_percent_of_their_mean_size": 8.4}}}, {"quantity": "the polarisation that reverses across the cation planes, in μC/cm²", "methods_and_checks": ["DFT, from structures that the learned potential PET-MAD proposed. Each semilocal functional has its own relaxations, and any other method is a single point on those of r²SCAN+rVV10. A film is a bulk cell, strained from its own composition's stress-free polar phase. The nearest checks against measurements follow, for r²SCAN+rVV10. The polarisation by the tetragonal route, against spontaneous ones inferred from Y-doped HfO2 films: 12% off on 3 values (mark 20%). This met our marks. That polarisation, against √3 times the remanent one of (111) HfO2 films with Ce, Y or Zr: 2.1 times as large on 5 values (mark 20%); the changes are 46% off; 2 of 2 go the right way. This missed our marks. A remanent value counts only the part of a film that is polar and switches."], "members": [{"member": "n = 0 (Hf16Zr16O64)", "r²SCAN+rVV10": 67.3, "r²SCAN": 68.5, "PBEsol": 66.9, "LDA": 66.8}, {"member": "n = 1 (Zr16Hf15MgO63)", "r²SCAN+rVV10": 66.3, "PBEsol": 66.0, "LDA": 66.0}, {"member": "n = 2 (Hf15Zr15Mg2O62)", "r²SCAN+rVV10": 69.4, "r²SCAN": 70.0, "PBEsol": 68.9, "LDA": 69.4}]}]}